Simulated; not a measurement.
{"formula": "Li6Fe2O7", "space_group": "P-1", "property": "refractive index and optical absorption", "method": {"name": "r²SCAN+U by independent particles, moved to HSE06's gap, without excitons, local fields, phonons or spin–orbit coupling", "program": "dft", "known_error": "We have no test on magnets, and in our tests on 54 other crystals with direct gaps over 1.2 eV, it missed the refractive index measured below the gap by 3% on average."}, "notes": ["In a magnet one shift for all transitions is crude, and those within an ion's own shell, which colour many such crystals, are missing.", "The onsets share the error of HSE06's gap. In our tests on 44 magnetic insulators of 3d metals, HSE06 missed the measured gap, mostly an edge of absorption, by 0.7 eV on average, and was usually too wide.", "The remaining notes are on the crystal's structure and ground state.", "In our tests on oxides, the gap in r²SCAN with a U missed measured ones by 0.5 eV on average, and was about as often too wide as too narrow.", "r²SCAN+U can choose the wrong magnetic order, or give one to a crystal that really has none."], "values": {"refractive_index_at_long_wavelengths": 2.18, "electronic_permittivity": 4.75, "refractive_index_at_589_nm": 2.35, "refractive_index_at_589_nm_by_polarisation": {"at 33° from b": 2.1, "at 8° from c": 2.39, "at 28° from a": 2.53}, "birefringence_at_long_wavelengths": 0.318, "birefringence_at_589_nm": 0.429, "abbe_number": null, "onset_of_direct_absorption_at_1_per_μm_eV": 2.79, "onset_above_band_gap_eV": 0.2, "onset_of_direct_absorption_at_10_per_μm_eV": 3.26, "direct_absorption_at_589_nm_per_μm": 0, "efficiency_of_an_ideal_solar_cell_0.5_μm_thick_by_direct_absorption_percent": 7.0}, "structure": {"cell": {"a": 4.966, "b": 5.169, "c": 5.598, "alpha": 89.23, "beta": 71.77, "gamma": 83.86}, "sites": [["Li", "2i", 0.2734, 0.568, 0.4349], ["Li", "2i", 0.2726, 0.1275, 0.1618], ["Li", "2i", 0.3105, 0.1272, 0.6963], ["Fe", "2i", 0.2346, 0.659, 0.9411], ["O", "1a", 0, 0, 0], ["O", "2i", 0.011, 0.503, 0.7737], ["O", "2i", 0.4771, 0.7564, 0.6451], ["O", "2i", 0.453, 0.7424, 0.1264]], "relaxed_in": "r²SCAN+U (U = 2.5 eV on Fe)", "starting_structure": "a calculated one from the Open Quantum Materials Database"}, "ground_state": {"method": "r²SCAN+U", "program": "dft", "energy_above_hull_meV_per_atom": 0, "magnetic_order": "antiferromagnetic"}, "notes_on_the_results": {"notes": ["Every transition is moved up by 1.17 eV, which makes the least direct gap 2.69 eV, as in HSE06. The band gap in HSE06 is 2.59 eV, and without phonons nothing is absorbed between the two.", "The transition across r²SCAN+U's least direct gap is forbidden or nearly so: its Kane energy 2|p|²/m is under 0.01 eV. The first transition at that point whose mean Kane energy is 1 eV or more lies 2.56 eV higher.", "Some polarisation reaches 1 per μm at 2.76 eV, and at 2.84 eV all of them do, a spread of 0.08 eV. The first polarisation lies at 44° from c and the last at 37° from a, 83° apart.", "Up to 10 eV, the mean ε₂, smoothed by 0.1 eV, has peaks of 4.8 at 3.5 eV, 4.6 at 4.1 eV and 11 at 4.8 eV.", "The mean index rises by 0.1816 from 656 to 486 nm, for an Abbe number of 7.4, which doesn't count, since the crystal absorbs at or near those wavelengths.", "Sunlight (AM1.5G) offers 5.1 mA/cm² above the band gap of 2.59 eV, of which a film 500 nm thick on a mirror, with no reflection at its front, absorbs 3.3 by direct transitions. With only the radiative loss of a perfect absorber with that gap, a film's efficiency would be 7.0%."]}, "run_times": {"this_property": ["HSE06 single point with band energies (30 atoms, 32 k-points, bands at 8 k-points, spin-polarised): 44 s on 16 vCPUs (AMD EPYC).", "r²SCAN+U single point with independent-particle optics (30 atoms, 168 k-points, 84-point k-mesh for the optics, 181 bands, k·p interpolation between the k-points, spin-polarised): 1.9 min on 16 vCPUs (Intel Xeon).", "r²SCAN+U single point with independent-particle optics (30 atoms, 168 k-points, 1 k-point for the optics, 59 empty bands, spin-polarised): 89 s on 16 vCPUs (Intel Xeon).", "Together these used 65 vCPU-minutes."]}}